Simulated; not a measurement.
{"formula": "C16H16N2O4Se", "space_group": "C2/c", "property": "effective masses", "method": {"name": "r²SCAN+rVV10 without spin–orbit coupling or phonons, as the bare bands' conductivity masses, averaged over each edge's carriers at 300 K", "program": "The DFT code and BoltzTraP2 26.3.1"}, "notes": ["A carrier's mass is the harmonic mean over directions.", "The distance to the next band is the least at one k-point, among the states within 0.1 eV of the edge.", "A density-of-states mass gives the effective density of states at 300 K, and can lie under the conductivity mass where a band isn't parabolic.", "Values are capped at 50 mₑ. A heavier mass is only rough, and the interpolation's noise can make it far too light.", "Coordinates of k are in the reciprocal axes of the conventional cell.", "The remaining notes are on the crystal's structure and ground state.", "The gap in r²SCAN+rVV10 is typically 20 to 30% too narrow, by our tests."], "caution": "Some of these results are doubtful; see the notes after them.", "structure": {"cell": {"a": 15.914, "b": 10.228, "c": 9.048, "beta": 93.73}, "sites": [["C", "8f", 0.0218, 0.0459, 0.4655], ["C", "8f", 0.0729, 0.4409, 0.6694], ["C", "8f", 0.0869, 0.0202, 0.364], ["C", "8f", 0.114, 0.1059, 0.8291], ["C", "8f", 0.1242, 0.1254, 0.2937], ["C", "8f", 0.1336, 0.5007, 0.0668], ["C", "8f", 0.174, 0.1204, 0.7269], ["C", "8f", 0.184, 0.1019, 0.1925], ["H", "8f", 0.0083, 0.1488, 0.4824], ["H", "8f", 0.0338, 0.3691, 0.6073], ["H", "8f", 0.09, 0.1921, 0.8816], ["H", "8f", 0.1079, 0.392, 0.7613], ["H", "8f", 0.1066, 0.225, 0.3182], ["H", "8f", 0.1953, 0.2162, 0.6938], ["H", "8f", 0.2124, 0.1812, 0.1337], ["H", "8f", 0.2295, 0.4503, 0.4482], ["O", "8f", 0.1331, 0.3854, 0.0299], ["O", "8f", 0.1865, 0.4113, 0.5242], ["N", "8f", 0.2087, 0.0187, 0.6599], ["Se", "4e", 0, 0.4277, 0.25]], "relaxed_in": "r²SCAN+rVV10", "starting_structure": "a measured one from the Crystallography Open Database"}, "values": {"electron_mass_mₑ": 27, "electron_masses_by_direction_mₑ": {"at 5° from c": 10, "at 5° from the normal to the bc plane": "over 50", "along b": "over 50"}, "electron_density_of_states_mass_mₑ": 12, "effective_density_of_conduction_states_at_300_K_per_cm3": 1e+21, "conduction_bottom_at": "zone-boundary point k = (1, 0, 0)", "distance_to_the_next_conduction_band_eV": 0.0, "hole_mass_mₑ": 7.0, "hole_masses_by_direction_mₑ": {"along c": 2.4, "along b": "over 50", "normal to the bc plane": "over 50"}, "hole_density_of_states_mass_mₑ": 9.2, "effective_density_of_valence_states_at_300_K_per_cm3": 7e+20, "valence_top_at": "zone-boundary point k = (1, 0, 0)", "distance_to_the_next_valence_band_eV": 0.14}, "ground_state": {"method": "r²SCAN+rVV10", "program": "dft", "energy_above_hull_meV_per_atom": 200, "magnetic_order": "none"}, "notes_on_the_results": {"notes": ["Electrons, whose edge lies at the zone-boundary point k = (1, 0, 0): 10.2 mₑ at 5° from c, 120 at 5° from the normal to the bc plane and 180 along b, with a harmonic mean of 26.8. Their density-of-states mass, with all bands and valleys, is 11.8 mₑ. At the edge's own wavevector, the next band lies 0.10 eV higher. Among the states within 0.1 eV of the edge, that vertical distance falls to zero.", "Holes, whose edge lies at the zone-boundary point k = (1, 0, 0): 2.35 mₑ along c, 390 along b and 1800 normal to the bc plane, with a harmonic mean of 7.01. Their density-of-states mass, with all bands and valleys, is 9.17 mₑ. At the edge's own wavevector, the next band lies 0.33 eV lower. Among the states within 0.1 eV of the edge, that vertical distance falls to about 0.14 eV.", "A check of the slopes at some points suggests that the interpolation makes the holes about 11% too heavy.", "The remaining notes are on the crystal's structure and ground state.", "Its volume ends 7% smaller than in the measured structure from which it began. The calculation leaves out thermal and zero-point expansion."], "on_the_method": {"known_error": "We have no test on bands as narrow as its electrons' and holes', whose masses depend strongly on the functional, and whose real carriers often hop as small polarons."}}, "run_times": {"this_property": ["r²SCAN+rVV10 single point with band energies, 6 runs (78 atoms, 18 k-points): from 13 s (bands at 1 k-point) to 4.0 min (bands at 320 k-points) on 16 vCPUs (Intel Xeon), summing to 9.8 min.", "BoltzTraP2, band interpolation and Boltzmann transport (78 atoms, 4 bands, 317 irreducible k-points): 3 s on 4 vCPUs (AMD EPYC).", "Together these used 2.6 vCPU-hours."]}}